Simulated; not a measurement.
{"formula": "TiTaF", "space_group": "Cm", "property": "Bader charges", "method": {"name": "r²SCAN+rVV10, with Bader's analysis of the density", "program": "our DFT code", "known_error": "In our tests on over 100 crystals, our DFT code's and VASP's mean charges of an element differed by 0.01 e in the median, and by about 0.3 e at most, in perchlorates, where our DFT code's match a calculation with all the electrons."}, "notes": ["A Bader charge is not an oxidation state: in a salt it's usually smaller, and in an alloy it also counts how the atoms share the space.", "Our own script averages the atoms' charges, and gives any maximum of the density on a bond between two like atoms of a non-metal or metalloid to those atoms.", "Electrons between the atoms, as in an electride, count as an atom's unless the density has a maximum there.", "The values leave out spin–orbit coupling."], "structure": {"cell": {"a": 4.884, "b": 3.065, "c": 11.762, "beta": 93.14}, "sites": [["Ti", "2a", 0, 0, 0], ["Ti", "2a", 0.4201, 0, 0.4056], ["Ta", "2a", 0.0216, 0, 0.5997], ["Ta", "2a", 0.5489, 0, 0.8059], ["F", "2a", 0.3516, 0, 0.1047], ["F", "2a", 0.7442, 0, 0.301]], "relaxed_in": "r²SCAN+rVV10", "starting_structure": "a calculated one from the Alexandria database"}, "values": {"mean_charges_e": {"Ti": 1.2, "Ta": -0.42, "F": -0.78}, "mean_basin_volumes_Å3": {"Ti": 11.1, "Ta": 19.9, "F": 12.9}}, "ground_state": {"method": "r²SCAN+rVV10", "program": "our DFT code", "energy_above_hull_meV_per_atom": 69, "magnetic_order": "none"}, "run_times": {"this_property": ["Our DFT code, r²SCAN+rVV10 single point with Bader charges (6 atoms, 1,156 k-points): 13 s on 16 vCPUs (AMD EPYC)."]}}